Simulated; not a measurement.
{"formula": "LiCuVO4", "space_group": "Imma", "property": "relaxed structure and ground state", "method": {"name": "r²SCANh", "program": "dft", "in_general": "The crystal is relaxed with density functional theory in a plane-wave PAW code, using r²SCANh, a hybrid of r²SCAN with a tenth of exact exchange, with spin. DFT starts from a learned potential's guess (PET-MAD or PET-OMat) where that lies near the starting structure, and from the starting structure too where the guess goes far. A few collinear magnetic orders are tried wherever a moment survives, and the relaxation keeps the starting symmetry unless such an order lowers it. All this is at 0 K, for perfectly ordered crystals, without zero-point energy, spin–orbit coupling, a Hubbard U or long-range dispersion forces. Here r²SCAN relaxes each crystal first and searches its magnetic orders. r²SCANh then relaxes it again on a coarser k-mesh, and its energy is corrected to the usual mesh by the change that r²SCAN shows between the two. That leaves an error of about 2 meV per atom in an insulator, and up to 20 in a metal. Where both functionals give a crystal no moments and a gap of over 0.15 eV, and r²SCAN shows that the coarser mesh displaces its structure, that is corrected in the same way."}, "values": {"volume_Å3_per_atom": 10.07, "density_g_per_cm3": 4.37, "band_gap_eV": 2.52, "least_direct_gap_eV": 2.61, "magnetic_order": "antiferromagnetic", "net_spin_moment_μB_per_formula_unit": 0.0, "largest_atomic_spin_moment_μB": 0.73}, "structure": {"cell": {"a": 5.618, "b": 5.734, "c": 8.753}, "sites": [["Li", "4c", 0.25, 0.25, 0.25], ["Cu", "4a", 0, 0, 0], ["V", "4e", 0, 0.25, 0.6165], ["O", "8h", 0, 0.0148, 0.7265], ["O", "8i", 0.237, 0.25, -0.0016]], "relaxed_in": "r²SCANh", "starting_structure": "a measured one from the Crystallography Open Database", "before_relaxation": {"space_group": "Imma", "cell": {"a": 5.662, "b": 5.809, "c": 8.758}, "sites": [["Li", "4c", 0.25, 0.25, 0.25], ["Cu", "4a", 0, 0, 0], ["V", "4e", 0, 0.25, 0.614], ["O", "8h", 0, 0.0164, 0.7252], ["O", "8i", 0.2352, 0.25, 0.0007]]}}, "measured": ["Measured at an unlisted temperature: a = 5.662 Å, b = 5.809 Å and c = 8.758 Å (Acta Crystallographica C 45, 1205, 1989; COD 1000251). The relaxed volume is 2.1% smaller. In the measured cell, the relaxed fractional coordinates put every atom within 0.03 Å of its measured place."], "notes_on_the_results": {"notes": ["Relaxed LiCuVO₄: space group Imma, 14 atoms in the primitive cell, 10.07 Å³ per atom, 4.37 g/cm³", "Neighbours: Li has 6 O (4 at 2.08 and 2 at 2.20 Å) [LiO₆ octahedron, angles 86 to 94°]. Cu has 6 O (4 at 1.96 and 2 at 2.40 Å) [CuO₆ octahedron, uneven bonds, angles 86 to 94°]. V has 4 O (2 at 1.66 and 2 at 1.79 Å) [VO₄ tetrahedron]. O1 has 1 V at 1.66 Å, 2 Li at 2.08 Å and 1 Cu at 2.40 Å. O2 has 1 V at 1.79 Å, 2 Cu at 1.96 Å and 1 Li at 2.20 Å. The shortest Li–Li distance is 2.81 Å, Cu–Cu 2.87 Å, Li–Cu 2.97 Å, Cu–V 3.31 Å, Li–V 3.40 Å and V–V 3.52 Å.", "Formation energy: −2.062 eV per atom, from bcc Li (space group Im-3m), fcc Cu (space group Fm-3m), bcc V (space group Im-3m) and O₂ molecules.", "Magnetism: undecided, since r²SCANh can't rank its best parallel and opposed orders. The results here are for the one that is antiferromagnetic, with no net moment. Spins are opposed in half of the Cu–Cu pairs at 2.87 Å. The spins form (011) layers 2.4 Å apart, two up and two down. The moments within atomic spheres, whose radii are about 0.4 of each atom's shortest bond and so grow with it, are Cu ±0.73; O2 ±0.11 and 0.00 μB. r²SCAN searched the magnetic orders from nine collinear starts, and its best with opposed spins was then relaxed in r²SCANh, as were parallel spins. In r²SCANh it lies 0.2 meV per Cu below them, which is too little to rank them. The order that can't be ranked against this one has a net moment. In r²SCAN itself, the best order with opposed spins lies 3.6 meV per Cu below parallel spins.", "r²SCAN had relaxed the crystal to 10.13 Å³ per atom.", "Band gap (r²SCANh): 2.52 eV, indirect. The least direct gap is 2.61 eV. That is in the zone of the magnetic cell, which is twice as large as the crystal's primitive cell and folds its bands. On this structure r²SCAN's gap is 1.10 eV, and its least direct gap is 1.11 eV."]}, "run_times": {"this_calculation": ["r²SCAN single point, 10 runs: from 7 s (14 atoms, 72 k-points, light settings) to 19 s (28 atoms, 32 k-points, spin-polarised) on 4 vCPUs (AMD EPYC), summing to 2.1 min.", "r²SCAN single point, 11 runs (spin-polarised): from 9 s (14 atoms, 300 k-points) to 32 s (28 atoms, 192 k-points) on 16 vCPUs, summing to 2.9 min.", "r²SCAN relaxation (14 atoms, 5×5×5 k-mesh, spin-polarised, 7 steps): 13 s on 16 vCPUs (AMD EPYC).", "r²SCANh single point, 2 runs (spin-polarised): 33 s (14 atoms, 4×4×4 k-mesh) and 1.9 min (28 atoms, 32 k-points) on 16 vCPUs (Intel Xeon).", "PBEsol+U single point, 4 runs (spin-polarised): from 7 s (14 atoms, 16 k-points) to 19 s (28 atoms, 15 k-points) on 4 vCPUs (AMD EPYC), summing to 50 s.", "PBEsol+U search for the lowest filling of the orbitals, 2 runs (spin-polarised, light settings): 24 s (28 atoms, 15 k-points) and 24 s (14 atoms, 16 k-points) on 4 vCPUs (AMD EPYC).", "r²SCANh single point, 2 runs (spin-polarised): 47 s (14 atoms, 4×4×4 k-mesh) and 3.3 min (28 atoms, 32 k-points) on 16 vCPUs (AMD EPYC).", "r²SCANh relaxation, 2 runs (spin-polarised, 5 steps): 2.3 min (14 atoms, 4×4×4 k-mesh) and 4.8 min (28 atoms, 32 k-points) on 16 vCPUs (Intel Xeon).", "r²SCAN single point with band energies, 2 runs (28 atoms, 160 k-points, spin-polarised): 39 s (bands at 25 k-points) and 66 s (bands at 80 k-points) on 16 vCPUs (AMD EPYC).", "r²SCANh single point with band energies (28 atoms, 24 k-points, bands at 1 k-point, spin-polarised): 87 s on 16 vCPUs (AMD EPYC).", "Together these used 5.5 vCPU-hours."]}}